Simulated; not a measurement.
{"formula": "Ag6MgF12", "space_group": "R-3", "property": "lattice thermal conductivity", "of": {"temperature_K": 300}, "method": {"name": "the phonons' Boltzmann equation with three-phonon, four-phonon and isotope scattering but none by electrons or spins, and wave-like tunnelling between branches, on forces from r²SCAN", "program": "The DFT code, phono3py 4.13 and FourPhonon 1.3, with our own scripts for the force constants", "known_error": "In our tests near 300 K, some in PBEsol, crystals that were too anharmonic for this method or had imaginary modes came out at 0.3 to 4 times the measured value."}, "notes": ["The crystal is taken as perfectly ordered, and any mixing of its elements on one kind of site, as in a solid solution, would usually lower the conductivity, and greatly if their masses differ widely.", "An element's sites are numbered in the order in which the structure lists them.", "The supercells' electrons are smeared by 0.2 eV, which weakens any anomaly that comes from the Fermi surface.", "Wavevectors q are in the reciprocal axes of the conventional cell.", "The remaining notes are on the crystal's structure and ground state.", "Without a U, r²SCAN can turn an insulating oxide or halide with moments into a metal.", "r²SCAN can give a metal moments that are too large, or that the real one lacks, and can choose the wrong order."], "caution": "Some of these results are doubtful; see the notes after them.", "values": {"conductivity_W_per_m_K": null}, "structure": {"cell": {"a": 10.106, "c": 9.085}, "sites": [["Ag", "18f", 0.0547, 0.2565, 0.6573], ["Mg", "3a", 0, 0, 0], ["F", "18f", 0.0199, 0.2389, 0.4095], ["F", "18f", 0.0426, 0.1836, 0.8829]], "relaxed_in": "r²SCAN", "starting_structure": "a calculated one from the Alexandria database"}, "ground_state": {"method": "r²SCAN", "program": "dft", "energy_above_hull_meV_per_atom": 25, "magnetic_order": "ferromagnetic"}, "notes_on_the_results": {"notes": ["The conductivity isn't settled, since at 300 K the calculated widths of its phonons are on average 15.0% of their frequencies, counting none as over 100%, and we trust this perturbation theory only up to 8%. The fitted force constants give no imaginary phonon.", "The solution itself came to 0.87 W/(m K), as a mean over directions. That and the figures below may be far off, and count as no values. In our tests, crystals that were too anharmonic mostly came out at 0.4 to 0.9 times their measured conductivities, but CuI at 4 times. The force constants were fitted to the forces in 74 randomly displaced supercells, without the long-range forces of Born charges, which need a gap.", "By direction, the solution came to 0.78 W/(m K) in the plane of a and b, and 1.06 along c.", "The forces are those of the ferromagnetic state that was calculated, at 0 K. Heat that the spins carry is left out, and so is their scattering of phonons. That scattering would lower the lattice's part, above all where the spins are disordered. In r²SCAN the crystal has no gap, or one of under 0.1 eV. Heat that electrons carry, which is most of a good metal's, is left out, and so is their scattering of phonons. In our test, InAs, InSb and black phosphorus, whose calculated gaps are under 0.1 eV, came within 13% of their measured conductivities. Cu, TiC and θ-TaN came within 15% of the lattice's part in published calculations that have that scattering, but W was 4 times as high. Al was about 2 to 3.5 times as high as published even without it. TiN, HfN, TaC and NbC, which were checked for their high values, were 4 to 9 times as high as published lattice parts.", "The heat capacity is 2.68 MJ/(m³ K). In displacements as large as classical thermal motion's, the cubic forces are 29% of the harmonic ones. The strongest bonds set that figure, which says little of a loosely held atom. Over all the modes, most of which carry little heat, the phonons' widths are on average 15.0% of their frequencies. Four-phonon collisions make 21% of the scattering of those that carry the heat.", "Half of the heat is carried by phonons below 31 cm⁻¹, and nine tenths below 129, in a spectrum that reaches 464 and whose widest gap runs from 435 to 461. Half is carried by free paths of over 6.1 nm, in modes that hold 0.46% of the heat capacity. Half is carried by phonons that are faster than 1.6 km/s, and half by those that live longer than 3.1 ps. These medians follow whichever modes still carry the heat, so more scattering can raise them.", "By frequency, in steps of 25 cm⁻¹ from zero, the shares of the heat are 35, 37, 6, 8, 4, 2, 2, 1 and 2%, with 4% above 225. By branch, counted from the lowest at each wavevector, the first 6 carry 26, 28, 18, 1, 1 and 1%, and the other 51 together 25%.", "These are the 8 modes with the largest shares of the heat on this mesh of 375 wavevectors, each with its number of equivalent wavevectors, its frequency, speed and lifetime, and their joint share: branch 1 at q = (1/5, 0, 0), ×6, 12 cm⁻¹, 1.6 km/s, 26 ps, 8.0%; branch 3 at q = (1/5, 0, 0), ×6, 28 cm⁻¹, 3.5 km/s, 5.1 ps, 7.9%; branch 2 at q = (1/5, 0, 0), ×6, 14 cm⁻¹, 1.9 km/s, 14 ps, 6.5%; branch 3 at q = (0, 0, 1/5), ×2, 36 cm⁻¹, 4.7 km/s, 4.0 ps, 3.9%; branch 1 at q = (1/5, 0, 1/5), ×6, 18 cm⁻¹, 1.7 km/s, 10 ps, 3.1%; branch 2 at q = (0, 1/5, 1/5), ×6, 21 cm⁻¹, 1.9 km/s, 6.8 ps, 2.8%; branch 2 at q = (1/5, 0, 1/5), ×6, 21 cm⁻¹, 1.9 km/s, 6.7 ps, 2.7%; branch 3 at q = (0, 1/5, 1/5), ×6, 44 cm⁻¹, 3.6 km/s, 1.7 ps, 2.5%. The modes nearest Γ also stand for the longer waves that the mesh misses, so their shares, and those of the lowest frequencies, depend on the mesh. The four-phonon rates are sampled at random, so the lifetime and share of a mode that is scattered mostly that way can be far off.", "It would be 11% higher without four-phonon scattering, the same with one isotope of each element, and the same by relaxation times, which treat every collision as resisting the flow. Tunnelling between modes gives 59% of it, or 0.52 W/(m K), which is left out of the shares of the heat above. Our own correction for the longest sound waves, which phono3py's mesh samples poorly, gives 7% of the conductivity. In grains of 100 nm, whose walls scatter every phonon, it is 0.83 W/(m K), or 95% as much. That includes 0.52 W/(m K) of tunnelling, which was calculated again with the walls' scattering added to the modes' widths. Of the heat in those grains, tunnelling aside, half is carried below 34 cm⁻¹ and nine tenths below 146, and the lowest three branches carry 69%. With tunnelling, the conductivity within such a grain is 0.73 W/(m K) along a, 0.73 along b and 1.02 along c. Tunnelling isn't calculated again for the mean values without four-phonon scattering and with one isotope of each element, but is held at 0.52 W/(m K).", "By the fitted force constants, the lowest optical mode at Γ is 50 cm⁻¹, moving the atoms mostly perpendicular to c, with 98% of its kinetic energy on Ag; and the lowest mode of the waves that double the cell, at q = (1/2, 0, 1/2), is 38 cm⁻¹, moving the atoms mostly perpendicular to c, with 87% of its kinetic energy on Ag and 13% on F (12% on F1). Under 40 cm⁻¹ the fit can be off by tens of cm⁻¹, and can hide a weak instability. A mode can be low because its atoms are heavy, so these shares needn't show which atom is held most loosely.", "At 300 K its phonons are strongly damped. Heat then also shifts their frequencies, which is left out, and can change the value by a third or more.", "A separate calculation of its harmonic spectrum, by frozen waves, found no imaginary mode at its own wavevectors."]}, "run_times": {"this_property": ["Drawing of randomly displaced supercells: 3 s on 4 vCPUs (AMD EPYC).", "r²SCAN single point, 78 runs (spin-polarised): from 35 s (57 atoms, 18 k-points) to 3.8 min (95 atoms, 36 k-points) on 16 vCPUs, summing to 1.9 h.", "phono3py and FourPhonon, phonon Boltzmann transport with three-phonon scattering and randomly sampled four-phonon processes, after a fit of force constants to given forces (19 atoms, 375 three-phonon q-points): 3.1 min on 16 vCPUs (AMD EPYC).", "Together these used 32 vCPU-hours."]}}